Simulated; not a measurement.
{"formula": "Nb2Rh5Ga", "space_group": "Pbam", "property": "optical response and colour of a metal", "method": {"name": "r²SCAN", "program": "dft", "known_error": "In our tests on 21 metals, its reflectance near 633 nm missed the measured one by 4 percentage points in the median, but by 19 to 28 in copper, TiN and AuAl₂, and in an earlier test by 38 in VN."}, "notes": ["The spectrum is that of independent particles, without local fields or spin–orbit coupling. The free electrons' damping isn't calculated, but taken as 0.1 eV. The transitions between bands are smeared by 0.1 eV, and their lifetimes, which would smooth peaks and dips, are left out.", "A reflectance is a flat surface's at normal incidence, and the colour is that of its mirror reflection in daylight. They and ε are means over polarisations. The film is free-standing and has that mean ε, and the sunlight is AM1.5G. The sphere is far smaller than the wavelength, and a value for a range is a mean over photon energy.", "The lowest plasmon is taken as the first energy at which ε₁ rises through zero with an ε₂ under 2, or under 5 if that zero is sharp. The strongest peak of energy loss can lie far higher. Over 8 eV ε₁ often grazes zero, so the plasmon can be many eV wide, and another zero could have counted. Its energy hasn't been tested against measurement."], "structure": {"cell": {"a": 5.454, "b": 10.72, "c": 3.99}, "sites": [["Nb", "4g", 0.1876, 0.1398, 0], ["Rh", "2b", 0, 0, 0.5], ["Rh", "4g", 0.2006, 0.3891, 0], ["Rh", "4h", 0.0605, 0.7453, 0.5], ["Ga", "2d", 0, 0.5, 0.5]], "relaxed_in": "r²SCAN", "starting_structure": "a calculated one from the Alexandria database"}, "values": {"unscreened_plasma_energy_of_free_electrons_eV": 1.79, "least_unscreened_plasma_energy_over_polarisations_eV": 1.55, "polarisation_of_plasmon_and_onset": "along c", "lowest_plasmon_eV": 23.3, "interband_onset_eV": null, "reflectance_percent": {"450 nm": 62, "550 nm": 60, "633 nm": 59, "650 nm": 59}, "permittivity_at_633_nm": {"ε1": 21, "ε2": 38}, "interband_ε2": {"0.5 eV": 47, "0.75 eV": 42, "1 eV": 37, "1.25 eV": 33, "1.5 eV": 33, "2 eV": 39, "3 eV": 38, "5 eV": 10}, "colour_CIELAB": {"L*": 82, "a*": 1, "b*": -2, "C*": 2}, "sunlight_absorbed_by_an_opaque_piece_percent": 40, "daylight_through_a_10_nm_film_percent": 10, "width_of_hyperbolic_range_eV": 0.0, "absorption_of_a_small_sphere_in_water_um2_per_um3": {"400 to 700 nm": 6.0, "700 to 1350 nm": 2.5}, "mean_interband_ε2_from_800_to_2500_nm": 38}, "ground_state": {"method": "r²SCAN", "program": "dft", "energy_above_hull_meV_per_atom": 0, "magnetic_order": "none"}, "notes_on_the_results": {"notes": ["The free electrons' plasma energy is 1.79 eV (1.6 along a, 1.5 along b and 2.2 along c). The plasmon is given for light polarised along c, where the crystal conducts best. That polarisation's ε₁ first rises through zero at 0.23 eV, but with an ε₂ of 90 that is too damped to count as a plasmon. The lowest zero that is sharp, or has little loss, is the plasmon at 23.30 eV.", "Up to 8 eV, the mean ε₂ of the transitions between bands has a local peak of 40 at 2.8 eV. For light polarised along c, the ε₂ of the transitions between bands is already over 1 at 0.3 eV, the lowest energy that is looked at, so no onset is given. A clear window, in which it stays under 1 just above the plasmon, is looked for only where the plasmon lies under 5 eV.", "The absorption of a small sphere of it in water has no strong, clear peak between 0.5 and 5 eV, but rises to 47 μm² per μm³ by 5 eV. The sphere's plasmon needs ε₁ near −3.5 and a small ε₂.", "From 2.89 eV to 2.96 eV, ε₁ is negative for one polarisation and positive for another. But to count as hyperbolic it has to be larger in size than ε₂ in both, and no such range is 0.05 eV wide. Within that stretch it comes nearest at 2.93 eV, where ε is −0.17 + 33i along a, 1.8 + 43i along b and −2.3 + 43i along c."]}, "run_times": {"this_property": ["r²SCAN single point with independent-particle optics (16 atoms, 252 k-points, 126-point k-mesh for the optics, 268 bands, k·p interpolation between the k-points): 5.8 min on 4 vCPUs (Intel Xeon)."]}}